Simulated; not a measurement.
{"formula": "Cs3Bi2Br9", "space_group": "P-3m1", "property": "relaxed structure and ground state", "method": {"name": "PBE", "program": "dft", "in_general": "The crystal is relaxed with density functional theory in a plane-wave PAW code, using PBE, a GGA functional, with spin. DFT starts from a learned potential's guess (PET-MAD or PET-OMat) where that lies near the starting structure, and from the starting structure too where the guess goes far. A few collinear magnetic orders are tried wherever a moment survives, and the relaxation keeps the starting symmetry unless such an order lowers it. All this is at 0 K, for perfectly ordered crystals, without zero-point energy, spin–orbit coupling, a Hubbard U or long-range dispersion forces.", "caveats": ["Spin–orbit coupling, which is left out, may narrow this gap. In our tests on 266 insulators with bismuth, pooled over methods from PBE and r²SCAN to hybrids and G₀W₀, it took 0.45 eV off the gap in the median, and up to 1.7."]}, "values": {"volume_Å3_per_atom": 42.18, "density_g_per_cm3": 4.32, "formation_energy_eV_per_atom": -1.273, "band_gap_eV": 2.61, "least_direct_gap_eV": 2.61, "magnetic_order": "none"}, "structure": {"cell": {"a": 8.208, "c": 10.12}, "sites": [["Cs", "1a", 0, 0, 0], ["Cs", "2d", "1/3", "2/3", 0.3393], ["Bi", "2d", "1/3", "2/3", 0.8147], ["Br", "3e", 0.5, 0, 0], ["Br", "6i", 0.1702, 0.8298, 0.6666]], "relaxed_in": "PBE", "starting_structure": "a measured one from the Crystallography Open Database", "before_relaxation": {"space_group": "P-3m1", "cell": {"a": 7.972, "c": 9.867}, "sites": [["Cs", "1a", 0, 0, 0], ["Cs", "2d", "1/3", "2/3", 0.3331], ["Bi", "2d", "1/3", "2/3", 0.8082], ["Br", "3e", 0.5, 0, 0], ["Br", "6i", 0.1676, 0.8324, 0.6606]]}}, "measured": ["Measured at an unlisted temperature: a = 7.972 Å and c = 9.867 Å (Lazarini, Acta Crystallographica B 33, 2961, 1977; COD 2106376). The relaxed volume is 8.7% larger. In the measured cell, the relaxed fractional coordinates put every atom within 0.07 Å of its measured place."], "notes_on_the_results": {"notes": ["Relaxed Cs₃Bi₂Br₉: space group P-3m1, 14 atoms in the primitive cell, 42.18 Å³ per atom, 4.32 g/cm³", "Neighbours: Cs1 has 12 Br (6 at 4.10 and 6 at 4.15 Å) [CsBr₁₂ cuboctahedron]. Cs2 has 12 Br (3 at 4.04, 6 at 4.10 and 3 at 4.17 Å) [CsBr₁₂ cuboctahedron]. Bi has 6 Br (3 at 2.76 and 3 at 3.02 Å) [BiBr₆ octahedron, angles 86 to 93°]. Br1 has 2 Bi at 3.02 Å (180° apart) and 4 Cs (2 at 4.10 and 2 at 4.17 Å). Br2 has 1 Bi at 2.76 Å and 4 Cs (1 at 4.04, 2 at 4.10 and 1 at 4.15 Å).", "Formation energy: −1.273 eV per atom, from bcc Cs (space group Im-3m), rhombohedral Bi (space group R-3m) and solid Br₂ (space group Cmce).", "Magnetism: no moments survive from a start with parallel spins.", "Band gap (PBE): 2.61 eV, direct, at Γ. Spin–orbit coupling, which is left out, may narrow this gap. In our tests on 266 insulators with bismuth, pooled over methods from PBE and r²SCAN to hybrids and G₀W₀, it took 0.45 eV off the gap in the median, and up to 1.7."]}, "run_times": {"this_calculation": ["PBE single point (14 atoms, 18 k-points, spin-polarised): 12 s on 4 vCPUs (AMD EPYC).", "PBE relaxation (14 atoms, 18 k-points, 8 steps): 15 s on 4 vCPUs (AMD EPYC).", "PBE relaxation (14 atoms, 100 k-points, 2 steps): 6 s on 16 vCPUs (AMD EPYC).", "PBE single point with band energies, 2 runs (14 atoms, 18 k-points): 8 s (bands at 5 k-points) and 13 s (bands at 35 k-points) on 4 vCPUs (AMD EPYC).", "Together these used 4.8 vCPU-minutes."]}}